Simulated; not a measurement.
{"formula": "Th3Bi2N2", "space_group": "C2/m", "property": "orbital make-up of the electronic states", "method": {"name": "r²SCAN+rVV10, with Löwdin's projections of the states", "program": "our DFT code", "known_error": "In our tests on 61 crystals, our DFT code and VASP agreed within 0.05 eV on a centre and 1 point on a share nine times in ten, but another choice of orbitals often changes a share by 10 to 60% of itself, and typically moves a centre by 0.1 eV, or by 0.3 for an early metal's d and 0.7 for a metal's p."}, "notes": ["Our DFT code projects the states on free atoms' orbitals, made orthogonal by Löwdin's method, and our own script averages over energy, so counts and shares are approximate.", "A shell's centre is the mean energy of the middle 80% of its filled states, over all its element's atoms, and its marks are the means around their 10% and 90% points. Its count includes its share of the bonds, so a formally empty shell has one too.", "What a shell has below the lowest energy that is counted, as in the 2s bands of N, O and F, is left out, so its count can be short.", "Energies are from the Fermi level, and states are counted down to −12 eV, or −17 for Bi 6s. A shell may have gaps between its marks, so its centre is a mean and needn't be a level. Weight in a distant band can pull a mark far out, and the centre too.", "Densities of states are of both spins, and are converged to about 5%, except beside narrow peaks and in dips. Those at the Fermi level are averaged over about 0.1 eV, so beside a steep edge they take in its tail.", "The rest of the states lies in shells that aren't named, such as most elements' outer s, or in no orbital, as between the atoms. Most metals' empty p shells aren't projected on, so their neighbours' counts and shares take in part of that weight.", "The d shell of Th is wide enough to take in part of the neighbours' states, so its weight in the filled states and at the Fermi level can be too high.", "The f shell of Th is empty in the free atom, so its count is mixed in from other states, and its weight in the filled states and at the Fermi level depends much on the projection.", "These states are calculated without spin–orbit coupling, which would split Bi 6p, Th 5f and Th 6d."], "caution": "The crystal's structure or ground state is in some doubt; see the notes after the results.", "structure": {"cell": {"a": 12.863, "b": 4.19, "c": 7.858, "beta": 123.09}, "sites": [["Th", "2a", 0, 0, 0], ["Th", "4i", 0.1951, 0, 0.7717], ["Bi", "4i", 0.4274, 0, 0.6432], ["N", "4i", 0.2041, 0, 0.076]], "relaxed_in": "r²SCAN+rVV10", "starting_structure": "a calculated one from the Alexandria database"}, "values": {"filled_shells": {"Th 6d": {"electrons_per_atom": 2.0, "centre_eV": -3.23, "lower_mark_eV": -6.6, "upper_mark_eV": -1.2}, "Th 5f": {"electrons_per_atom": 0.6, "centre_eV": -2.37, "lower_mark_eV": -4.3, "upper_mark_eV": -0.7}, "Bi 6s": {"electrons_per_atom": 1.6, "centre_eV": -10.62, "lower_mark_eV": -11.1, "upper_mark_eV": -9.1}, "Bi 6p": {"electrons_per_atom": 3.6, "centre_eV": -2.09, "lower_mark_eV": -3.8, "upper_mark_eV": -0.8}, "N 2p": {"electrons_per_atom": 3.8, "centre_eV": -3.64, "lower_mark_eV": -4.7, "upper_mark_eV": -2.2}}, "states_at_the_fermi_level_per_eV_per_atom": 0.026, "mean_states_per_eV_per_atom_in_ranges_from_the_fermi_level": {"−1.5 to 0 eV": 0.41, "−0.3 to 0 eV": 0.047, "0 to 0.3 eV": 0.033, "0 to 1.5 eV": 0.41}, "shares_at_the_fermi_level_percent": {"Th 6d": 39, "Bi 6p": 36, "Th 5f": 20, "N 2p": 1, "the rest": 3}, "states_at_the_fermi_level_per_eV_per_atom_of_its_element": {"Th 6d": 0.024, "Th 5f": 0.012, "Bi 6s": 0.0, "Bi 6p": 0.033, "N 2p": 0.001}}, "ground_state": {"method": "r²SCAN+rVV10", "program": "our DFT code", "energy_above_hull_meV_per_atom": 0, "magnetic_order": "none"}, "notes_on_the_results": {"notes": ["Within 1.5 eV of the Fermi level the density of states, per eV and atom and averaged over about 0.1 eV, is highest (0.90) at +1.30 eV. Within 1.5 eV of the Fermi level it is lowest (0.021) at +0.05 eV.", "The remaining notes are on the crystal's structure and ground state.", "The ground state's bands, in r²SCAN+rVV10, touch or overlap only slightly, and that functional can close a real gap.", "Spin–orbit coupling takes the ground state's density of states at the Fermi level from 0.03 to 0.06 per eV per atom."]}, "run_times": {"this_property": ["Our DFT code, r²SCAN+rVV10 single point with density of states (7 atoms, 10×10×10 k-mesh, 18×18×18 k-mesh for the density of states): 2.1 min on 16 vCPUs (Intel Xeon)."]}}